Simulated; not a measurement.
{"formula": "C14H12ClNO2S", "space_group": "P-1", "property": "refractive index and optical absorption", "method": {"name": "r²SCAN+rVV10 by independent particles, moved to HSE06's gap, without excitons, local fields, phonons or spin–orbit coupling", "program": "dft", "known_error": "In our tests on three crystals of molecules or rare-gas atoms the refractive index was 6 to 9% too high, partly because their relaxed cells are denser than the measured ones."}, "notes": ["Local fields, which are strong in a molecule or a molecular ion, would lower the index most along its bonds, and can halve the birefringence, though they hardly changed a carbonate's.", "The onsets rest on HSE06's gap, which is too narrow in such crystals, and leave out excitons, which lower a real edge and so take back much of that error, or reverse it. In our two tests, that gap lay 0.3 and 0.4 eV above the measured edge of absorption.", "Coordinates of k are in the reciprocal axes of the conventional cell.", "The remaining notes are on the crystal's structure and ground state.", "In a crystal of molecules, the gap in r²SCAN+rVV10 was typically 35 to 45% narrower than by G₀W₀ in our tests."], "values": {"refractive_index_at_long_wavelengths": 1.82, "electronic_permittivity": 3.32, "refractive_index_at_589_nm": 1.88, "refractive_index_at_589_nm_by_polarisation": {"at 34° from b": 1.79, "at 31° from a": 1.85, "at 31° from c": 1.99}, "birefringence_at_long_wavelengths": 0.187, "birefringence_at_589_nm": 0.2, "abbe_number": 19, "onset_of_direct_absorption_at_1_per_μm_eV": 4.09, "onset_above_band_gap_eV": 0.11, "onset_of_direct_absorption_at_10_per_μm_eV": 4.21, "direct_absorption_at_589_nm_per_μm": 0, "efficiency_of_an_ideal_solar_cell_0.5_μm_thick_by_direct_absorption_percent": 0.0}, "structure": {"cell": {"a": 7.429, "b": 7.748, "c": 11.684, "alpha": 82.71, "beta": 74.93, "gamma": 78.23}, "sites": [["C", "2i", 0.0714, 0.2535, 0.0156], ["C", "2i", 0.1122, 0.3334, 0.1038], ["C", "2i", 0.2202, 0.1807, 0.9263], ["C", "2i", 0.191, 0.769, 0.3757], ["C", "2i", 0.1945, 0.9411, 0.326], ["C", "2i", 0.2146, 0.5681, 0.779], ["C", "2i", 0.2305, 0.7199, 0.4873], ["C", "2i", 0.2387, 0.0653, 0.3856], ["C", "2i", 0.276, 0.8436, 0.5469], ["C", "2i", 0.2791, 0.0153, 0.4957], ["C", "2i", 0.3015, 0.3415, 0.1003], ["C", "2i", 0.3275, 0.4788, 0.6676], ["C", "2i", 0.4072, 0.184, 0.9226], ["C", "2i", 0.4471, 0.2651, 0.0102], ["H", "2i", 0.0268, 0.4489, 0.2621], ["H", "2i", 0.0732, 0.7513, 0.9826], ["H", "2i", 0.159, 0.6725, 0.3279], ["H", "2i", 0.162, 0.9785, 0.2399], ["H", "2i", 0.2426, 0.1996, 0.3467], ["H", "2i", 0.3091, 0.8101, 0.6328], ["H", "2i", 0.3144, 0.1103, 0.5431], ["H", "2i", 0.3597, 0.3367, 0.6915], ["H", "2i", 0.4621, 0.5261, 0.6378], ["H", "2i", 0.469, 0.4178, 0.1773], ["H", "2i", 0.4078, 0.7292, 0.9914], ["H", "2i", 0.5202, 0.1245, 0.8524], ["O", "2i", 0.3304, 0.4254, 0.1866], ["O", "2i", 0.2998, 0.6121, 0.8454], ["N", "2i", 0.0249, 0.592, 0.8001], ["S", "2i", 0.2169, 0.4993, 0.5453], ["Cl", "2i", 0.168, 0.085, 0.814]], "relaxed_in": "r²SCAN+rVV10", "starting_structure": "a measured one from the Crystallography Open Database"}, "ground_state": {"method": "r²SCAN+rVV10", "program": "dft", "energy_above_hull_meV_per_atom": 222, "magnetic_order": "none"}, "notes_on_the_results": {"notes": ["Every transition is moved up by 0.80 eV, which makes the least direct gap 4.09 eV, as in HSE06. The band gap in HSE06 is 3.97 eV, and without phonons nothing is absorbed between the two.", "The transition across r²SCAN+rVV10's least direct gap, at the zone-boundary point k = (0.5, 0.5, 0), is forbidden or nearly so: its Kane energy 2|p|²/m is under 0.01 eV. The first transition at that point whose mean Kane energy is 1 eV or more lies 0.83 eV higher.", "Some polarisation reaches 1 per μm at 4.09 eV, and at 4.42 eV all of them do, a spread of 0.33 eV. The first polarisation lies at 44° from a and the last at 3° from b, 71° apart.", "Up to 11 eV, the mean ε₂, smoothed by 0.1 eV, has 5 peaks, of which the lowest in energy and the most prominent are 2.9 at 4.4 eV, 4.3 at 5.2 eV, 4.6 at 6.1 eV and 2.4 at 10.2 eV.", "The remaining notes are on the crystal's structure and ground state.", "Its volume ends 7% smaller than in the measured structure from which it began. The calculation leaves out thermal and zero-point expansion."]}, "run_times": {"this_property": ["HSE06 single point with band energies (62 atoms, 12 k-points, bands at 6 k-points): 18 s on 32 vCPUs (AMD EPYC).", "r²SCAN+rVV10 single point with independent-particle optics (62 atoms, 32 k-points, 8-point k-mesh for the optics, 250 bands, k·p interpolation between the k-points): 60 s on 16 vCPUs (Intel Xeon).", "r²SCAN+rVV10 single point with independent-particle optics (62 atoms, 32 k-points, 1 k-point for the optics, 88 empty bands): 50 s on 16 vCPUs (Intel Xeon).", "Together these used 39 vCPU-minutes."]}}